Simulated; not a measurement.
{"formula": "WNi4Ru", "space_group": "Cmmm", "property": "relaxed structure and formation energy", "method": {"name": "r²SCAN", "program": "dft", "known_error": "On alloys and other crystals with few anions or none in our tests, it missed measured formation enthalpies by 0.05 eV per atom and volumes by 1.5% on average. Its competing phases and elements may have used any of our builds. Put on one zero, their energies agreed within 0.13 meV per atom in nine of ten, but about one magnetic run in fifty ended in another state."}, "notes": ["A learned potential took the relaxation's first steps, and DFT finished it. No distortion of lower symmetry was looked for, except any that an order of spins or orbitals brings, so the crystal may be unstable against one.", "The values with spin–orbit coupling rest on a further run, with no atom moved. All the others leave it out.", "The hull is built from a list of measured and predicted phases of these elements, in the same method. Most of those were relaxed by a learned potential and then loosely by DFT, which in a few left the potential's cell as it was.", "In our tests the cohesive energies of 22 transition metals missed by 0.4 eV per atom on average, and a compound carries its elements' errors in proportion.", "The states at the Fermi level are averaged over about 0.1 eV.", "A label such as Ni1 counts that element's sites, in the structure's order.", "The formation energy is relative to bcc W, ferromagnetic fcc Ni and hcp Ru.", "Our list of phases has no other structure of this formula, so none was compared."], "structure": {"cell": {"a": 3.67, "b": 10.516, "c": 3.675}, "sites": [["W", "2a", 0, 0, 0], ["Ni", "4i", 0, 0.3308, 0], ["Ni", "4j", 0, 0.1711, 0.5], ["Ru", "2c", 0.5, 0, 0.5]], "relaxed_in": "r²SCAN", "before_relaxation": {"source": "a calculated one from the Alexandria database", "space_group": "Cmmm", "cell": {"a": 3.71, "b": 10.664, "c": 3.714}, "sites": [["W", "2a", 0, 0, 0], ["Ni", "4i", 0, 0.3313, 0], ["Ni", "4j", 0, 0.1706, 0.5], ["Ru", "2c", 0.5, 0, 0.5]]}}, "values": {"formation_energy_eV_per_atom": 0.011, "energy_above_hull_meV_per_atom": 63, "cohesive_energy_eV_per_atom": 5.47, "band_gap_eV": 0.0, "states_at_fermi_level_per_eV_per_atom": 0.92, "unenhanced_sommerfeld_coefficient_mJ_per_K2_per_mol_of_atoms": 2.18, "density_g_per_cm3": 12.17, "volume_Å3_per_atom": 11.82, "magnetic_order": "none", "formation_energy_with_spin_orbit_eV_per_atom": 0.015, "band_gap_with_spin_orbit_eV": 0.0, "states_at_fermi_level_with_spin_orbit_per_eV_per_atom": 0.94, "dimensions_of_bonding": 3, "is_polar": false, "nearest_neighbours_Å": {"Ni–Ni": 2.47, "Ni–Ru": 2.56, "W–Ni": 2.56}, "neighbours": {"W": "8 Ni (4 at 2.56 and 4 at 2.57 Å) and 4 Ru at 2.60 Å [cuboctahedron]", "Ni1": "8 Ni (2 at 2.49, 2 at 2.50 and 4 at 2.60 Å), 2 W at 2.56 Å and 2 Ru at 2.56 Å [cuboctahedron]", "Ni2": "8 Ni (2 at 2.47, 2 at 2.49 and 4 at 2.60 Å), 2 Ru at 2.57 Å and 2 W at 2.57 Å [cuboctahedron]", "Ru": "8 Ni (4 at 2.56 and 4 at 2.57 Å) and 4 W at 2.60 Å [cuboctahedron]"}, "shortest_distances_of_other_pairs_Å": {"W–W": 3.67, "Ru–Ru": 3.67}, "lowest_mixture_of_other_formulas": [{"formula": "WNi4", "space_group": "I4/m", "share_of_atoms": 0.714, "formation_energy_eV_per_atom": -0.061, "structure_is_from": "the Materials Project"}, {"formula": "WRu7", "space_group": "P-3m1", "share_of_atoms": 0.191, "formation_energy_eV_per_atom": -0.039, "structure_is_from": "our own calculations"}, {"formula": "Ni", "share_of_atoms": 0.095}], "energy_above_that_mixture_meV_per_atom": 63}, "notes_on_the_results": {"notes": ["No lower state came from starting with parallel or opposed spins."]}, "run_times": {"relaxation_and_ground_state": ["The learned potential PET-OMat, first guess at the structure, which DFT may not use (6 atoms): 6 s on 4 vCPUs (AMD EPYC).", "r²SCAN single point, 18 runs: from 11 s (6 atoms, 480 k-points, light settings) to 50 s (12 atoms, 240 k-points, spin-polarised, light settings) on 4 vCPUs (AMD EPYC), summing to 6.9 min.", "r²SCAN relaxation (6 atoms, 540 k-points, 6 steps): 24 s on 4 vCPUs (AMD EPYC).", "r²SCAN single point with band energies (6 atoms, 648 k-points, bands at 492 k-points): 6 s on 16 vCPUs (AMD EPYC).", "r²SCAN single point with density of states (6 atoms, 288 k-points, 2,304-point k-mesh for the density of states): 21 s on 4 vCPUs (AMD EPYC).", "r²SCAN+SOC single point with density of states (6 atoms, 288 k-points, 2,304-point k-mesh for the density of states): 17 s on 16 vCPUs (AMD EPYC).", "Together these used 37 vCPU-minutes."]}}